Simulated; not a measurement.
{"formula": "CoBO3", "space_group": "R-3c", "property": "lattice thermal conductivity", "of": {"temperature_K": 300}, "method": {"name": "the phonons' Boltzmann equation with three-phonon, four-phonon and isotope scattering, and wave-like tunnelling between branches, on forces from r²SCAN+U", "program": "The DFT code, phono3py 4.13 and FourPhonon 1.3, with our own scripts for the force constants", "known_error": "In our test of r²SCAN near 300 K on 44 crystals that are bonded in three dimensions, it lay typically 13% above single crystals' measured values and 50% above polycrystals', and one in ten was off by a factor of 2."}, "notes": ["The conductivity is a mean over directions, for the perfect lattice as it is at 0 K, whether or not that survives to this temperature.", "The force constants were fitted to the forces in 96 randomly displaced supercells, with Born charges found by perturbation theory with r²SCAN+U.", "The strongest bonds set the cubic forces' share, which says little of a loosely held atom.", "The carriers' medians are weighted by the heat that each mode carries, and that of the free path needn't be the product of the other two. These medians follow whichever modes still carry the heat, so more scattering can raise them.", "Branches are counted from the lowest at each wavevector.", "The phonons' mesh has 1,089 wavevectors, and a listed mode's share of the heat is that of all its equivalent wavevectors together. The modes nearest Γ also stand for the longer waves that the mesh misses, so their shares, and those of the lowest frequencies, depend on the mesh.", "The grains' walls are taken to scatter every phonon. The values by axis within one grain include tunnelling.", "The crystal is taken as perfectly ordered, and any mixing of its elements on one kind of site, as in a solid solution, would usually lower the conductivity, and greatly if their masses differ widely.", "Wavevectors q are in the reciprocal axes of the conventional cell.", "The remaining notes are on the crystal's structure and ground state.", "In a compound of low-spin Fe, Co or Ni without moments, the gap in r²SCAN+U can be too wide as well as too narrow."], "structure": {"cell": {"a": 4.456, "c": 13.67}, "sites": [["Co", "6b", 0, 0, 0], ["B", "6a", 0, 0, 0.25], ["O", "18e", 0.3081, 0, 0.25]], "relaxed_in": "r²SCAN+U (U = 2.3 eV on Co)", "starting_structure": "a calculated one from the Open Quantum Materials Database"}, "values": {"conductivity_W_per_m_K": 71, "conductivity_by_axis_W_per_m_K": {"a": 73, "b": 73, "c": 66}, "isotopically_pure_conductivity_W_per_m_K": 71, "conductivity_in_100_nm_grains_W_per_m_K": 33, "conductivity_by_axis_within_one_100_nm_grain_W_per_m_K": {"a": 33, "b": 33, "c": 34}, "frequency_below_which_heat_is_carried_in_100_nm_grains_cm-1": {"50%": 210, "90%": 354}, "percent_of_heat_by_the_lowest_three_branches_in_100_nm_grains": 64, "lattice_thermal_diffusivity_mm2_per_s": 24, "isochoric_heat_capacity_MJ_per_m3_K": 2.98, "heat_carriers": {"median_free_path_nm": 130, "median_speed_km_per_s": 5.4, "median_lifetime_ps": 20, "percent_of_heat_capacity_that_carries_half_the_heat": 1.8}, "frequency_below_which_heat_is_carried_cm-1": {"50%": 146, "90%": 317}, "percent_of_heat_by_frequency_cm-1": {"0 to 50": 7, "50 to 100": 25, "100 to 150": 20, "150 to 200": 17, "200 to 250": 9, "250 to 300": 10, "300 to 350": 7, "350 to 400": 4, "over 400": 2}, "percent_of_heat_by_branch": {"1": 25, "2": 30, "3": 25, "4": 4, "5": 4, "6": 3, "7 to 30": 10}, "modes_that_carry_the_most_heat": [{"branch": 3, "at": "q = (1/11, 0, 0)", "equivalent_wavevectors": 6, "frequency_cm-1": 82, "speed_km_per_s": 10, "lifetime_ps": 61, "percent_of_heat": 4.7}, {"branch": 2, "at": "q = (1/11, 0, 0)", "equivalent_wavevectors": 6, "frequency_cm-1": 50, "speed_km_per_s": 6.5, "lifetime_ps": 150, "percent_of_heat": 4.5}, {"branch": 3, "at": "q = (0, 1/11, 1/3)", "equivalent_wavevectors": 6, "frequency_cm-1": 99, "speed_km_per_s": 8.6, "lifetime_ps": 51, "percent_of_heat": 2.5}, {"branch": 3, "at": "q = (0, 0, 1/3)", "equivalent_wavevectors": 2, "frequency_cm-1": 66, "speed_km_per_s": 8.1, "lifetime_ps": 130, "percent_of_heat": 2.4}, {"branch": 1, "at": "q = (1/11, 0, 1/3)", "equivalent_wavevectors": 6, "frequency_cm-1": 57, "speed_km_per_s": 5.2, "lifetime_ps": 110, "percent_of_heat": 1.9}, {"branch": 3, "at": "q = (1/11, 0, 1/3)", "equivalent_wavevectors": 6, "frequency_cm-1": 110, "speed_km_per_s": 9.7, "lifetime_ps": 29, "percent_of_heat": 1.8}, {"branch": 3, "at": "q = (1/11, 1/11, 0)", "equivalent_wavevectors": 6, "frequency_cm-1": 140, "speed_km_per_s": 9.9, "lifetime_ps": 32, "percent_of_heat": 1.7}, {"branch": 2, "at": "q = (1/11, 1/11, 1/3)", "equivalent_wavevectors": 12, "frequency_cm-1": 96, "speed_km_per_s": 6.4, "lifetime_ps": 40, "percent_of_heat": 1.7}], "heat_capacity_weighted_anharmonic_linewidth_percent_of_frequency": 0.43, "cubic_forces_at_classical_thermal_displacements_percent_of_harmonic": 12, "four_phonon_percent_of_heat_carrying_phonons_scattering": 2, "tunnelling_percent_of_conductivity": 0}, "ground_state": {"method": "r²SCAN+U", "program": "dft", "energy_above_hull_meV_per_atom": 49, "magnetic_order": "none"}, "notes_on_the_results": {"notes": ["The conductivity would be 2% higher without four-phonon scattering, and unchanged in the relaxation-time approximation.", "Our own correction for the longest sound waves, which phono3py's mesh samples poorly, gives 11% of the conductivity.", "By the fitted force constants, the lowest optical mode at Γ is 298 cm⁻¹, moving the atoms mostly along c, with 96% of its kinetic energy on O; and the lowest mode of the waves that double the cell, at q = (0, 0, 3/2), is 195 cm⁻¹, moving the atoms mostly perpendicular to c, with 48% of its kinetic energy on Co and 43% on O. A mode can be low because its atoms are heavy, so these shares needn't show which atom is held most loosely.", "A separate calculation of its harmonic spectrum, by frozen waves, found no imaginary mode at its own wavevectors."]}, "run_times": {"this_property": ["Drawing of randomly displaced supercells: 1 s on 4 vCPUs (AMD EPYC).", "r²SCAN+U single point, 76 runs: from 7 s (50 atoms, 18 k-points) to 19 s (50 atoms, 50 k-points) on 16 vCPUs, summing to 12 min.", "r²SCAN+U single point, 24 runs: from 11 s (30 atoms, 24 k-points) to 18 s (40 atoms, 16 k-points) on 4 vCPUs (AMD EPYC), summing to 6.1 min.", "r²SCAN+U DFPT permittivity and Born charges with their ground state (10 atoms, 200 k-points, further k-points of its own for the field's response): 14 s on 16 vCPUs (AMD EPYC).", "phono3py and FourPhonon, phonon Boltzmann transport with three-phonon scattering and randomly sampled four-phonon processes, after a fit of force constants to given forces (10 atoms, 1,089 three-phonon q-points): 4.9 min on 16 vCPUs (AMD EPYC).", "Together these used 5.1 vCPU-hours."]}}